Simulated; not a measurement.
{"formula": "Sr2MgAsP", "space_group": "Cmc2_1", "property": "Seebeck coefficient against doping and temperature", "of": {"carriers": "holes"}, "method": {"name": "Boltzmann equation at a constant relaxation time, on HSE06's bands with spin–orbit coupling, as our own script fitted them to its levels and r²SCAN's", "program": "The DFT code and BoltzTraP2 26.3.1", "known_error": "In our only tests with gaps over 1 eV in r²SCAN, on three oxides and TiCoSb, whose gaps reach 2.2 eV, it fell short of all 14 measured coefficients, typically by a third. Our checks add no k-points between the lines that a note describes, so a value can occasionally be off by several times what they show, above all where many bands cross near an edge, as in a supercell."}, "notes": ["Each mass is that of one parabolic band with as many holes and the same conductivity or Seebeck coefficient.", "The values without an axis are for grains of all orientations side by side.", "While one sign of carrier conducts, the coefficient depends on how the relaxation time changes with energy, and not on its length. The second set of values has scattering in proportion to the density of states, which in doped crystals missed measurements by more, nearly always falling short, and sometimes had the wrong sign.", "Doping only moves the Fermi level in the static crystal's bands, which is crude at 10²¹ per cm³. Phonon drag and polarons are left out, and whether the crystal can be so doped or so heated isn't calculated.", "The remaining notes are on the crystal's structure and ground state.", "The gap in r²SCAN+rVV10 is typically 20 to 30% too narrow, by our tests."], "values": {"net_doping_per_cm3": [1e+18, 1e+19, 1e+20, 1e+21], "seebeck_coefficient_microvolt_per_K": {"300 K": [465, 271, 114, 43], "600 K": [581, 385, 205, 86], "900 K": [656, 459, 270, 121]}, "seebeck_coefficient_with_scattering_by_density_of_states_microvolt_per_K": {"300 K": [405, 211, 52, 5], "600 K": [499, 302, 121, 22], "900 K": [563, 366, 177, 44]}, "seebeck_coefficient_by_axis_microvolt_per_K": {"a": {"300 K": [464, 269, 110, 41], "600 K": [576, 379, 199, 83], "900 K": [651, 454, 265, 119]}, "b": {"300 K": [461, 267, 107, 61], "600 K": [578, 382, 205, 111], "900 K": [668, 471, 285, 149]}, "c": {"300 K": [475, 283, 133, 36], "600 K": [601, 405, 223, 73], "900 K": [664, 466, 274, 103]}}, "conductivity_over_relaxation_time_1e18_per_ohm_m_s": {"300 K": [0.04, 0.4, 3.3, 21], "600 K": [0.032, 0.31, 2.9, 20], "900 K": [0.026, 0.26, 2.4, 19]}, "conductivity_over_relaxation_time_by_axis_1e18_per_ohm_m_s": {"a": {"300 K": [0.081, 0.8, 6.6, 39], "600 K": [0.062, 0.61, 5.5, 37], "900 K": [0.049, 0.49, 4.6, 34]}, "b": {"300 K": [0.02, 0.19, 1.6, 9.6], "600 K": [0.015, 0.15, 1.3, 10], "900 K": [0.012, 0.12, 1.2, 10]}, "c": {"300 K": [0.02, 0.2, 1.8, 16], "600 K": [0.018, 0.18, 1.8, 14], "900 K": [0.016, 0.16, 1.5, 12]}}, "undoped_seebeck_coefficient_microvolt_per_K": {"900 K": -444}, "undoped_seebeck_coefficient_with_scattering_by_density_of_states_microvolt_per_K": {"900 K": -771}, "undoped_seebeck_coefficient_by_axis_microvolt_per_K": {"a": {"900 K": -475}, "b": {"900 K": -211}, "c": {"900 K": -482}}, "undoped_conductivity_over_relaxation_time_1e18_per_ohm_m_s": {"900 K": 8.7e-05}, "undoped_conductivity_over_relaxation_time_by_axis_1e18_per_ohm_m_s": {"a": {"900 K": 0.00017}, "b": {"900 K": 3.2e-05}, "c": {"900 K": 5.5e-05}}, "undoped_carriers_of_each_sign_per_cm3": {"900 K": 1000000000000000.0}, "fermi_level_below_the_valence_band_top_eV": {"300 K": [-0.08, -0.01, 0.08, 0.27], "600 K": [-0.22, -0.1, 0.04, 0.26], "900 K": [-0.39, -0.21, -0.02, 0.23]}, "conductivity_mass_in_electron_masses": {"300 K": [0.7, 0.71, 0.84, 1.3], "600 K": [0.89, 0.9, 0.98, 1.4], "900 K": [1.1, 1.1, 1.2, 1.5]}, "seebeck_mass_in_electron_masses": {"300 K": [0.8, 0.81, 0.91, 1.4], "600 K": [0.99, 1.0, 1.1, 1.5], "900 K": [1.2, 1.2, 1.2, 1.5]}, "highest_power_factor_over_relaxation_time_1e10_W_per_m_K2_s": {"300 K": 4.6, "600 K": 15, "900 K": 28}, "doping_at_that_power_factor_per_cm3": {"300 K": 4e+20, "600 K": 6e+20, "900 K": 8e+20}, "seebeck_coefficient_at_that_power_factor_microvolt_per_K": {"300 K": 68, "600 K": 109, "900 K": 131}, "with_a_coefficient_of_at_least_100_microvolt_per_K": {"highest_power_factor_over_relaxation_time_1e10_W_per_m_K2_s": {"300 K": 4.4}, "doping_at_that_power_factor_per_cm3": {"300 K": 1e+20}, "seebeck_coefficient_at_that_power_factor_microvolt_per_K": {"300 K": 100}}, "gap_of_these_bands_eV": 1.78}, "structure": {"cell": {"a": 4.363, "b": 16.485, "c": 7.674}, "sites": [["Sr", "4a", 0, 0.0396, 0], ["Sr", "4a", 0, 0.2067, 0.3433], ["Mg", "4a", 0, 0.4039, 0.1506], ["As", "4a", 0, 0.4388, 0.7984], ["P", "4a", 0, 0.1701, 0.7307]], "relaxed_in": "r²SCAN+rVV10", "starting_structure": "a calculated one from the Open Quantum Materials Database"}, "ground_state": {"method": "r²SCAN+rVV10", "program": "dft", "energy_above_hull_meV_per_atom": 0, "magnetic_order": "none"}, "notes_on_the_results": {"notes": ["The bands are r²SCAN's, corrected by a fit to HSE06's own levels at 42 k-points. Near the edges the fit misses a point that is left out of it by about 4 meV, on average.", "The bands have a gap of 1.78 eV, against a gap of 1.50 eV in r²SCAN with spin–orbit coupling.", "Within 0.3 eV of their top, the valence bands have maxima at Γ (one valley), at Γ (one valley, 0.17 eV lower) and at Γ (one valley, 0.28 eV lower).", "The sums count the calculated bands' states within 1.2 eV of the band edges, with BoltzTraP2's limit on the Fermi function's argument (fd._FD_XMAX) set to 60. For the second set, our script finds the mean squared velocity at each energy in bins of 0.005 meV, on up to eight randomly shifted k-meshes.", "BoltzTraP2 interpolated the bands from 267 k-points that symmetry leaves distinct, and misses further points near the edges by about 2 meV. The crystal's lattice planes lie up to 8.2 Å apart, so each k-point near a band edge was put on a line of 16 across the zone, at right angles to those planes. As a check, the sums were repeated with lines of half as many, and with a Fourier series that is smoother from one line to the next, each time with other random shifts. That changes the given tables of Seebeck coefficients and conductivities by 2% or less, with a coefficient's size taken as at least 86 μV/K and at most 500.", "The undoped values hang on the gap, and the coefficient above all on the assumption that electrons and holes have the same relaxation time. At 900 K they hold only for a perfect crystal, since a real one's defects can outnumber so few carriers. At 300 and 600 K so few carriers cross the gap that they aren't given.", "The highest power factor is sought among the dopings of 10¹⁷ to 10²¹ per cm³ that give the coefficient the carriers' own sign, and leave the Fermi level within 0.5 eV of the gap. At 300 K its coefficient is under 100 μV/K in size, so the carriers' own conduction of heat would leave a poor thermoelectric."]}, "run_times": {"this_property": ["r²SCAN single point, 2 runs (10 atoms): 8 s (40 k-points) and 26 s (160 k-points) on 4 vCPUs (AMD EPYC).", "r²SCAN single point with band energies, 2 runs (10 atoms, 40 k-points): 13 s (bands at 8 k-points) and 22 s (bands at 45 k-points) on 4 vCPUs (AMD EPYC).", "r²SCAN+SOC single point with band energies, 4 runs (10 atoms, 40 k-points): from 13 s (bands at 12 k-points) to 29 s (bands at 57 k-points) on 16 vCPUs (AMD EPYC), summing to 84 s.", "Gaussian-process model of a hybrid's correction to the bands, 3 runs: 2 s each on 4 vCPUs (AMD EPYC), summing to 6 s.", "HSE06+SOC single point with band energies, 3 runs (10 atoms, 36 k-points, light settings): from 2.1 min (bands at 9 k-points) to 2.7 min (bands at 12 k-points) on 16 vCPUs (AMD EPYC), summing to 7.1 min.", "r²SCAN+SOC single point with band energies, 2 runs (10 atoms, 40 k-points): 29 s (bands at 76 k-points) and 30 s (bands at 77 k-points) on 16 vCPUs (Intel Xeon).", "BoltzTraP2, band interpolation and Boltzmann transport, 3 runs (10 atoms, 20 bands): from 22 s (169 irreducible k-points) to 23 s (267 irreducible k-points) on 4 vCPUs (Intel Xeon), summing to 68 s.", "BoltzTraP2, band interpolation and search for valleys (10 atoms, 20 bands, 120 irreducible k-points): 3 s on 4 vCPUs (Intel Xeon).", "Together these used 2.7 vCPU-hours."]}}